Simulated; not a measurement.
{"material": "amorphous SiO₂/largely crystalline HfO₂ with an oxide layer of 75% Nb and 25% Th", "family": "dipole layers between amorphous silica and largely crystalline hafnia", "design": {"dopant": "Nb", "codopant": "Th", "share": 25}, "added_cations_1e14_per_cm2": {"Nb": 5.44, "Th": 1.81}, "method": "Learned potentials made this structure. NEP89 quenched the two films, and PET-MAD relaxed them, and then, with every mass set to 25 u, melted the middle of the stack at 5000 K, held it at 3200 K for 4.5 ps, cooled it to 1400 K in 9 ps and then to 100 K, and relaxed it. r²SCAN at 500 eV (PAW, Γ point, dipole correction) then relaxed it for up to 12 steps, towards 0.12 eV/Å. Atoms tagged 0 stayed where the potentials put them, and those tagged 2 moved as one body. The undoped stacks' and crystalline oxides' values were calculated beforehand in the DFT code, with the same PAW files. A threshold shift is the vacuum step of a blank, which is the same stack with a layer of HfO₂, less this stack's.", "check_against_measurements": "This method missed its check: for six elements, differences between mean shifts were 0.32 V off, where 0.25 was allowed and predicting no change gives 0.44. That supports a large change's direction, and not its size. The other quantities are unchecked. No measured shift was compared for Nb. No measured shift was compared for Th.", "limits": "There is no silicon channel, gate metal or fixed charge, and the layer was put at the interface by hand. The potentials have no explicit long-range electrostatics. PET-MAD's energies favour large dipoles more than r²SCAN's do, so it probably exaggerates differences between layers. The slab's free faces can set its gap. The melt's height is fixed by an assumed volume for each oxide, which the added thickness mostly repeats.", "note": "This is one small glass. Its step scatters from glass to glass by 0.6 to 1.2 V, depending on the layer, so only the mean of many is a prediction. A state's shares are as the DFT code divides it among the atoms, and another division would give other shares.", "zero_of_the_shifts": "The blank only adds HfO₂ to HfO₂, which should shift nothing, yet its vacuum step lies 0.26 ± 0.05 V from that of the stack with no layer, for an unknown cause. So the zero of these shifts is unsure by about that much, and those from the blank were mostly more negative than the measured ones. This layer's mean shift is negative from the blank and positive from the stack with no layer, so the calculation doesn't show which way it moves a threshold.", "threshold_shift_of_all_cells_V": {"mean": -0.131, "standard_error": 0.058, "cells": 126, "mean_from_the_stack_with_no_layer": 0.15}, "r2SCAN": {"vacuum_step_hafnia_less_silica_eV": -1.641, "slab_gap_eV": 3.261, "highest_filled_state_shares": {"O": 0.93, "Si": 0.01, "Hf": 0.03, "Nb": 0.02, "Th": 0.01}, "lowest_empty_state_shares": {"O": 0.31, "Si": 0.0, "Hf": 0.05, "Nb": 0.63, "Th": 0.01}, "threshold_shift_V": 0.625, "largest_force_left_eV_per_angstrom": 0.05, "dopants": {"Nb": {"effective_coordination_number": 4.48, "oxygen_bond_angstrom": 1.899, "share_of_its_oxygens_on_Si": 0.3, "share_of_its_oxygens_on_Hf": 0.56}, "Th": {"effective_coordination_number": 6.55, "oxygen_bond_angstrom": 2.358, "share_of_its_oxygens_on_Si": 0.25, "share_of_its_oxygens_on_Hf": 0.62}}, "Si_O_Si_bridges": 42, "oxygens_on_one_Si": 12, "O_O_bonds": 0}, "structure_from_the_learned_potentials": {"cell_angstrom": [10.5, 10.5, 30.0], "elements": "O Si O O O Si Si Si Si O O Si O O O O Si O O O O O O Si O Si O O O O O Si O O O O Si O O Si O O Si O Si Si O O O Si Si Si Si O Si Si O Si O O O Si Si O O O O O O O O O O Hf O O O Hf Hf Hf O O O Hf O O O O Hf Hf Hf Hf O Hf Hf O O O O O Hf Hf O O O Hf Hf Hf O O O O O O O Hf O O O O O O O Hf O O Hf Hf Hf O O Hf O O O O Hf O O O O O O Hf O O Nb Nb O O O Th Nb O O Nb O O O O O Th O Nb O O O Nb O O O", "tags": "100111011111110000011000110101110111101010111000010100011101000001110001222211122121211111112122112221212221222211121112211212122111221122112212111111111111111111111111111", "positions_angstrom": [[4.429, 0.887, 11.578], [4.524, 10.298, 5.97], [1.972, 4.996, 6.516], [2.983, 10.467, 9.65], [1.964, 4.598, 11.18], [1.146, 4.285, 12.58], [3.104, 3.962, 7.086], [8.081, 5.848, 16.742], [5.492, 10.175, 11.448], [0.976, 8.498, 10.357], [2.034, 3.515, 16.973], [1.266, 8.444, 11.956], [2.835, 2.463, 10.114], [7.595, 2.614, 10.287], [4.598, 0.019, 7.608], [3.506, 0.895, 5.307], [0.924, 6.164, 6.981], [7.426, 4.479, 6.363], [9.435, 8.549, 8.68], [10.114, 4.828, 12.434], [6.934, 0.347, 11.622], [1.912, 10.171, 6.911], [0.801, 6.593, 8.55], [9.848, 1.529, 6.314], [8.746, 4.45, 17.142], [5.605, 5.132, 11.83], [3.828, 8.836, 5.746], [9.184, 1.413, 12.186], [4.62, 3.964, 6.419], [1.958, 4.739, 13.954], [4.526, 4.238, 11.002], [10.44, 7.574, 9.515], [3.237, 8.404, 8.264], [5.94, 4.581, 13.332], [4.916, 6.603, 11.894], [2.868, 8.443, 12.226], [2.986, 1.034, 10.841], [7.57, 10.186, 7.563], [4.208, 7.345, 14.294], [2.565, 8.672, 6.79], [1.838, 0.671, 11.892], [9.697, 3.078, 6.721], [6.068, 4.309, 14.954], [5.341, 9.068, 12.618], [4.283, 7.826, 12.751], [2.15, 1.126, 6.19], [9.974, 0.565, 7.627], [9.91, 5.659, 6.597], [6.497, 2.114, 6.95], [3.157, 4.04, 10.161], [7.138, 0.727, 6.38], [8.106, 1.236, 10.972], [8.919, 4.444, 7.069], [8.658, 4.427, 8.687], [4.135, 9.626, 8.893], [7.345, 4.101, 9.633], [5.32, 9.41, 9.983], [9.785, 6.402, 12.126], [6.092, 4.233, 8.565], [8.658, 7.135, 12.985], [2.488, 2.455, 7.086], [8.942, 10.105, 8.445], [6.124, 3.7, 7.022], [1.508, 7.546, 6.307], [8.492, 1.073, 5.535], [6.958, 5.069, 10.892], [8.808, 0.283, 9.887], [0.773, 6.999, 12.483], [3.309, 4.565, 8.551], [6.03, 0.002, 5.434], [0.724, 1.404, 5.457], [6.847, 5.497, 15.733], [3.549, 2.836, 22.875], [5.299, 3.953, 23.157], [0.052, 5.363, 22.675], [5.292, 5.324, 24.626], [3.714, 4.242, 19.111], [7.049, 0.251, 20.545], [7.111, 5.548, 20.554], [7.052, 1.37, 24.266], [7.05, 0.113, 22.684], [0.283, 1.673, 18.732], [1.798, 0.074, 24.638], [6.817, 1.155, 16.311], [7.047, 8.087, 22.867], [5.545, 6.773, 20.336], [3.506, 9.709, 18.894], [9.433, 8.959, 16.962], [1.755, 8.276, 19.398], [3.532, 0.418, 20.607], [0.034, 5.614, 20.525], [1.886, 3.054, 19.176], [3.538, 5.364, 22.675], [0.029, 0.232, 17.121], [8.803, 3.952, 23.159], [8.796, 5.326, 24.627], [8.725, 1.471, 20.56], [5.275, 4.252, 21.085], [8.805, 0.074, 24.636], [5.3, 0.075, 24.639], [5.297, 9.205, 23.167], [3.537, 5.683, 20.566], [3.546, 0.112, 22.683], [5.197, 9.537, 20.923], [0.052, 2.837, 22.877], [3.543, 6.615, 24.26], [1.8, 3.954, 23.163], [0.005, 0.51, 20.615], [0.051, 0.114, 22.679], [0.046, 8.088, 22.87], [5.303, 2.517, 24.686], [1.792, 7.767, 24.69], [8.809, 4.27, 20.971], [1.848, 9.543, 21.006], [3.414, 7.198, 19.22], [3.551, 1.367, 24.266], [6.59, 1.624, 18.802], [1.688, 6.76, 20.862], [7.082, 9.232, 19.19], [1.802, 2.516, 24.693], [5.297, 7.764, 24.688], [8.75, 6.787, 20.549], [5.302, 1.622, 20.956], [7.044, 6.617, 24.255], [8.734, 1.236, 17.123], [7.042, 5.363, 22.671], [5.176, 8.335, 18.973], [8.798, 9.205, 23.163], [0.052, 1.366, 24.267], [4.768, 1.618, 16.477], [0.137, 7.063, 18.805], [8.858, 8.253, 19.089], [7.054, 2.838, 22.872], [8.793, 7.767, 24.687], [1.543, 8.796, 17.38], [1.904, 4.239, 20.963], [1.795, 9.205, 23.163], [3.545, 8.088, 22.876], [5.548, 9.725, 17.209], [8.81, 9.485, 21.02], [1.796, 5.325, 24.637], [8.801, 2.517, 24.693], [10.466, 9.699, 19.11], [0.045, 6.619, 24.26], [6.698, 4.192, 19.07], [4.944, 7.206, 17.254], [5.099, 8.244, 15.774], [5.252, 2.941, 19.545], [9.556, 6.674, 10.532], [3.685, 9.659, 15.518], [9.267, 6.653, 15.934], [8.786, 2.995, 18.714], [0.291, 0.956, 13.065], [0.567, 8.251, 14.922], [7.424, 0.061, 14.883], [0.514, 7.47, 16.494], [0.937, 2.731, 13.005], [10.432, 0.528, 14.862], [7.733, 6.744, 18.092], [0.198, 9.501, 12.65], [4.508, 4.415, 15.528], [8.762, 8.816, 14.462], [1.806, 1.586, 20.714], [3.672, 0.268, 17.003], [1.927, 0.871, 16.859], [6.807, 8.066, 15.232], [3.7, 1.771, 18.978], [2.662, 4.645, 15.724], [6.748, 2.901, 15.34], [2.008, 6.219, 16.439], [0.265, 4.283, 19.059]]}, "structure_after_r2SCAN": {"cell_angstrom": [10.5, 10.5, 30.0], "elements": "O Si O O O Si Si Si Si O O Si O O O O Si O O O O O O Si O Si O O O O O Si O O O O Si O O Si O O Si O Si Si O O O Si Si Si Si O Si Si O Si O O O Si Si O O O O O O O O O O Hf O O O Hf Hf Hf O O O Hf O O O O Hf Hf Hf Hf O Hf Hf O O O O O Hf Hf O O O Hf Hf Hf O O O O O O O Hf O O O O O O O Hf O O Hf Hf Hf O O Hf O O O O Hf O O O O O O Hf O O Nb Nb O O O Th Nb O O Nb O O O O O Th O Nb O O O Nb O O O", "tags": "100111011111110000011000110101110111101010111000010100011101000001110001222211122121211111112122112221212221222211121112211212122111221122112212111111111111111111111111111", "positions_angstrom": [[4.708, 1.077, 11.368], [4.524, 10.298, 5.97], [1.972, 4.996, 6.516], [3.042, 10.522, 9.697], [1.952, 4.865, 11.007], [1.192, 4.613, 12.442], [3.104, 3.962, 7.086], [8.278, 6.492, 16.365], [5.62, 10.245, 11.359], [1.021, 8.542, 10.222], [2.184, 4.187, 16.591], [1.248, 8.639, 11.817], [2.838, 2.571, 10.161], [7.514, 2.638, 10.276], [4.598, 0.019, 7.608], [3.506, 0.895, 5.307], [0.924, 6.164, 6.981], [7.426, 4.479, 6.363], [9.435, 8.549, 8.68], [10.128, 5.075, 12.465], [7.111, 0.29, 11.64], [1.912, 10.171, 6.911], [0.801, 6.593, 8.55], [9.848, 1.529, 6.314], [9.069, 5.128, 16.608], [5.622, 5.313, 11.714], [3.828, 8.836, 5.746], [9.308, 1.66, 12.017], [4.62, 3.964, 6.419], [2.118, 5.159, 13.69], [4.523, 4.348, 11.006], [10.453, 7.591, 9.477], [3.237, 8.404, 8.264], [6.012, 4.893, 13.225], [4.908, 6.778, 11.684], [2.844, 8.554, 12.078], [3.178, 1.156, 10.829], [7.57, 10.186, 7.563], [4.198, 7.458, 14.142], [2.565, 8.672, 6.79], [2.212, 0.841, 12.072], [9.697, 3.078, 6.721], [6.223, 4.817, 14.844], [5.276, 9.214, 12.554], [4.245, 7.941, 12.589], [2.15, 1.126, 6.19], [9.974, 0.565, 7.627], [9.91, 5.659, 6.597], [6.497, 2.114, 6.95], [3.164, 4.15, 10.146], [7.138, 0.727, 6.38], [8.165, 1.31, 10.926], [8.919, 4.444, 7.069], [8.658, 4.427, 8.687], [4.135, 9.626, 8.893], [7.34, 4.13, 9.614], [5.377, 9.431, 9.936], [9.716, 6.614, 12.097], [6.092, 4.233, 8.565], [8.564, 7.431, 12.82], [2.488, 2.455, 7.086], [8.942, 10.105, 8.445], [6.124, 3.7, 7.022], [1.508, 7.546, 6.307], [8.492, 1.073, 5.535], [6.978, 5.177, 10.803], [8.837, 0.339, 9.852], [0.671, 7.28, 12.462], [3.309, 4.565, 8.551], [6.03, 0.002, 5.434], [0.724, 1.404, 5.457], [6.994, 6.114, 15.441], [3.73, 3.717, 22.373], [5.48, 4.834, 22.654], [0.233, 6.244, 22.172], [5.473, 6.205, 24.123], [3.885, 5.071, 18.633], [7.232, 1.059, 20.043], [7.318, 6.365, 19.978], [7.233, 2.251, 23.764], [7.23, 0.994, 22.182], [0.499, 2.406, 18.259], [1.979, 0.955, 24.136], [6.911, 1.612, 16.046], [7.227, 8.968, 22.365], [5.735, 7.589, 19.875], [3.639, 10.531, 18.404], [9.573, 9.596, 16.588], [1.913, 9.074, 18.974], [3.703, 1.268, 20.1], [0.208, 6.41, 20.038], [2.055, 3.859, 18.73], [3.718, 6.245, 22.172], [0.178, 0.878, 16.718], [8.983, 4.833, 22.657], [8.976, 6.207, 24.124], [8.904, 2.288, 20.056], [5.47, 5.094, 20.567], [8.985, 0.955, 24.134], [5.48, 0.956, 24.137], [5.477, 10.086, 22.664], [3.731, 6.514, 20.079], [3.727, 0.993, 22.18], [5.373, 10.39, 20.412], [0.232, 3.718, 22.375], [3.723, 7.496, 23.758], [1.98, 4.835, 22.661], [0.193, 1.331, 20.124], [0.232, 0.995, 22.176], [0.226, 8.969, 22.368], [5.484, 3.398, 24.183], [1.972, 8.648, 24.187], [8.966, 5.096, 20.456], [2.028, 10.397, 20.526], [3.589, 8.046, 18.783], [3.731, 2.248, 23.764], [6.711, 2.317, 18.325], [1.858, 7.587, 20.406], [7.266, 10.005, 18.696], [1.983, 3.397, 24.191], [5.478, 8.645, 24.186], [8.943, 7.626, 20.156], [5.464, 2.481, 20.49], [7.225, 7.498, 23.753], [8.879, 1.819, 16.805], [7.223, 6.244, 22.168], [5.336, 9.157, 18.528], [8.978, 10.086, 22.66], [0.232, 2.246, 23.764], [4.835, 2.088, 15.849], [0.31, 7.814, 18.375], [9.031, 9.022, 18.662], [7.234, 3.719, 22.37], [8.973, 8.648, 24.184], [1.696, 9.551, 16.94], [2.09, 5.091, 20.484], [1.976, 10.086, 22.661], [3.726, 8.968, 22.374], [5.658, 10.32, 16.735], [8.97, 10.328, 20.533], [1.977, 6.206, 24.134], [8.981, 3.398, 24.19], [10.642, 10.431, 18.695], [0.226, 7.5, 23.757], [6.891, 4.908, 18.542], [5.192, 7.816, 16.945], [5.169, 8.689, 15.37], [5.407, 3.754, 19.059], [9.56, 6.716, 10.485], [3.763, 10.049, 15.05], [9.387, 7.371, 15.537], [8.964, 3.706, 18.185], [0.489, 1.268, 12.824], [0.772, 8.842, 14.54], [7.598, 0.609, 14.589], [0.674, 8.135, 16.127], [1.083, 3.042, 12.786], [10.535, 0.916, 14.57], [7.969, 7.317, 17.781], [0.208, 9.837, 12.288], [4.703, 4.943, 15.477], [8.831, 9.315, 14.075], [1.989, 2.427, 20.27], [3.7, 0.82, 16.422], [2.035, 1.572, 16.244], [6.856, 8.615, 14.793], [3.869, 2.6, 18.484], [2.876, 5.33, 15.412], [6.961, 3.48, 15.332], [2.142, 6.878, 16.164], [0.409, 5.024, 18.617]]}, "run_times": ["melt and quench of 2 cells with the learned potential PET-MAD, 64 runs (171 atoms): 2,318 to 5,538 s each on 4 vCPUs (AMD EPYC, Intel Xeon).", "r²SCAN relaxation, 128 runs (171 atoms): 137 to 704 s each on 16 vCPUs (AMD EPYC, Intel Xeon).", "HSE06 single point, 4 runs (171 atoms): 494 to 1,164 s each on 16 vCPUs (AMD EPYC, Intel Xeon)."]}